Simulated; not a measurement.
{"formula": "NaMg4P3", "space_group": "R-3m", "property": "effective masses", "method": {"name": "r²SCAN without spin–orbit coupling or phonons, as the bare bands' conductivity masses, averaged over each edge's carriers at 300 K", "program": "The DFT code and BoltzTraP2 26.3.1", "known_error": "In our tests against HSE06 with spin–orbit coupling, r²SCAN's mean masses were 8% off for the electrons of 12 semiconductors and 13% off for the holes of nine, which were mostly too light."}, "notes": ["A carrier's mass is the harmonic mean over directions.", "The distance to the next band is the least at one k-point, among the states within 0.1 eV of the edge.", "Coordinates of k are in the reciprocal axes of the conventional cell.", "The remaining notes are on the crystal's structure and ground state.", "The gap in r²SCAN is typically 20 to 30% too narrow, by our tests."], "values": {"electron_mass_mₑ": 0.4, "electron_masses_by_direction_mₑ": {"in the ab plane": 0.28, "along c": 4.3}, "electron_density_of_states_mass_mₑ": 1.5, "effective_density_of_conduction_states_at_300_K_per_cm3": 4.5e+19, "conduction_bottom_at": "zone-boundary point k = (0, 0.5, 1)", "distance_to_the_next_conduction_band_eV": 0.73, "hole_mass_mₑ": 1.3, "hole_masses_by_direction_mₑ": {"in the ab plane": 0.92, "along c": 4.9}, "hole_density_of_states_mass_mₑ": 2.3, "effective_density_of_valence_states_at_300_K_per_cm3": 8.9e+19, "valence_top_at": "Γ", "distance_to_the_next_valence_band_eV": 0.0}, "structure": {"cell": {"a": 4.257, "c": 32.704}, "sites": [["Na", "3a", 0, 0, 0], ["Mg", "6c", 0, 0, 0.1996], ["Mg", "6c", 0, 0, 0.4045], ["P", "3b", 0, 0, 0.5], ["P", "6c", 0, 0, 0.2754]], "relaxed_in": "r²SCAN", "starting_structure": "a calculated one, made by putting other elements into a structure from the Materials Project or the Crystallography Open Database and relaxing it with the learned potential PET-OMat"}, "ground_state": {"method": "r²SCAN", "program": "dft", "energy_above_hull_meV_per_atom": 35, "magnetic_order": "none"}, "notes_on_the_results": {"notes": ["Two bands meet at the valence top, to within 5 meV."]}, "run_times": {"this_property": ["r²SCAN single point with band energies (8 atoms, 64 k-points, bands at 48 k-points): 6 s on 4 vCPUs (AMD EPYC).", "r²SCAN single point with band energies, 5 runs (8 atoms, 64 k-points): from 4 s (bands at 196 k-points) to 19 s (bands at 320 k-points) on 16 vCPUs, summing to 47 s.", "BoltzTraP2, band interpolation and Boltzmann transport (8 atoms, 6 bands, 707 irreducible k-points): 54 s on 4 vCPUs (AMD EPYC).", "Together these used 17 vCPU-minutes."]}}